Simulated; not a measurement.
{"material": "amorphous Ti₇₅La₂₅ oxide", "nominal_atomic_percent": {"La": 8.7, "O": 65.22, "Ti": 26.09}, "how_its_cells_were_made": "The learned potential PET-MAD-S 1.6 cooled 6 melts of about 100 atoms (starting temperature 3300 to 3700 K) at 73 to 80 K/ps, with its pressure corrected to DFT's, to 45% of their starting temperature, and then to 300 K in a few ps. VASP, in r²SCAN+rVV10 without spin, then relaxed each glass's atoms and volume at 0 K. Springs kept the hot anions from pairing. So fast a quench leaves more disorder than a real glass has, and the composition may really crystallise or unmix.", "cell": "Number 3 of 6. One cell's values scatter about the glass's.", "atoms_in_the_cell": {"La": 8, "O": 64, "Ti": 26}, "structure": {"method": "A learned potential's quench, last relaxed in r²SCAN+rVV10 by our DFT code.", "cubic_cell_side_angstrom": 10.757, "positions_angstrom": {"La": [[1.2, 6.88, 0.01], [7.74, 6.62, 0.62], [1.92, 2.96, 5.63], [5.91, 8.08, 7.5], [4.01, 3.84, 2.22], [2.22, 6.92, 7.14], [8.38, 5.14, 5.07], [3.87, 7.89, 2.8]], "O": [[8.69, 1.33, 3.61], [3.97, 0.69, 9.39], [6.82, 0.64, 10.38], [1.45, 5.16, 8.94], [8.39, 9.96, 5.3], [10.3, 0.05, 7.54], [5.6, 9.04, 4.21], [10.11, 8.03, 0.88], [10.46, 6.34, 4.41], [6.08, 3.3, 9.41], [9.59, 0.21, 10.48], [2.97, 8.69, 0.42], [5.01, 10.21, 6.72], [6.79, 3.29, 3.65], [4.49, 6.97, 6.1], [0.42, 9.81, 4.18], [7.93, 9.05, 0.08], [7.81, 2.78, 6.03], [7.61, 4.92, 7.81], [5.84, 0.99, 4.31], [5.93, 6.51, 9.73], [10.64, 8.46, 6.23], [4.56, 4.85, 8.18], [5.75, 8.01, 1.29], [5.99, 4.62, 5.84], [2.7, 5.04, 5.97], [2.44, 10.18, 7.46], [8.79, 4.34, 10.27], [4.6, 10.43, 1.33], [3.15, 10.05, 3.63], [0.69, 2.54, 10.1], [10.31, 3.8, 4.16], [9.77, 6.14, 7.04], [5.5, 9.22, 9.76], [8.47, 8.28, 2.81], [5.95, 4.46, 0.79], [5.27, 2.25, 7.01], [2.26, 7.75, 4.91], [4.19, 3.34, 4.57], [0.05, 10.51, 1.87], [4.56, 5.8, 3.48], [7.31, 10.5, 2.16], [3.41, 3.64, 10.49], [0.6, 8.22, 8.72], [10.03, 3.43, 7.6], [8.02, 2.48, 1.32], [3.74, 6.12, 0.42], [1.43, 10.62, 10.03], [3.37, 1.02, 5.65], [3.7, 7.64, 8.71], [8.09, 1.18, 8.21], [1.4, 1.61, 3.72], [2.25, 0.9, 1.31], [10.37, 1.4, 5.53], [9.37, 6.65, 9.43], [7.45, 7.34, 5.37], [8.24, 8.93, 8.17], [1.99, 4.43, 3.34], [2.55, 2.39, 7.85], [8.77, 5.06, 2.25], [10.51, 2.36, 1.76], [1.32, 7.11, 2.59], [5.51, 2.0, 1.61], [0.35, 4.96, 1.15]], "Ti": [[2.05, 3.48, 9.3], [6.55, 2.51, 0.26], [4.37, 5.39, 5.25], [7.44, 8.74, 4.27], [10.12, 10.17, 5.71], [5.85, 2.75, 5.09], [0.99, 10.04, 8.38], [5.97, 3.86, 7.7], [4.49, 7.75, 10.31], [9.25, 9.42, 1.43], [4.56, 10.54, 4.94], [9.24, 4.93, 8.48], [4.88, 4.94, 10.11], [0.68, 7.89, 4.26], [9.47, 3.88, 1.11], [3.29, 10.58, 0.09], [8.17, 10.58, 9.38], [7.1, 1.52, 2.82], [1.65, 0.05, 2.95], [10.28, 2.1, 3.63], [0.54, 5.32, 2.99], [6.22, 9.79, 0.77], [3.89, 0.9, 7.55], [9.66, 7.75, 7.94], [9.14, 2.0, 6.94], [0.4, 1.08, 0.4]]}}, "density": {"method": "The volume that VASP's r²SCAN+rVV10 gave after the learned potential's quench.", "known_error": "It was 4% from the measured density (root mean square) in 45 oxide glasses and dense films.", "g_per_cm3": 4.51}, "thermal_conductivity": {"method": "Calculated by the harmonic theory of Allen and Feldman, in r²SCAN+rVV10 without spin, by our plane-wave PAW DFT code. That relaxed the cell's atoms again at its volume, to 0.003 eV/Å, and found its force constants by perturbation theory, at 500 eV and Γ. They were interpolated to 4×4×4 wavevectors, with the long-ranged forces of the Born charges. A mode's diffusivity sums its couplings to the others by the heat flux, and we gave that sum's delta function a Gaussian's standard deviation of 1.1 meV, which is four spacings of the lower half of the modes. The modes have Bose–Einstein statistics, and the structure is frozen at every temperature. Anharmonicity, the long free paths of sound waves, any electrons' heat and a film's interfaces are left out.", "known_error": "It usually reads low, and it failed its check on films. For about 55 bulk oxide glasses at room temperature, it gave a median 0.8 of the measured value, and 0.65 to 1.1 for eight in ten. About a quarter of those were measured as diffusivities, which we multiplied by our own heat capacities. For 19 oxide and nitride films the median was 0.8 too, but that range was 0.5 to 1.6, and it predicted the changes between one laboratory's films no better than assuming none. In–Zn and In–Ga–Zn oxides read 0.45 to 0.75, and no oxide of Hf or Zr could be checked. Other temperatures are nearly unchecked, and the cold values can be much lower still, as Si₃N₄'s was at 100 K.", "cautions": ["Some of these results are doubtful; see the notes after them."], "at_300_k_w_per_m_k": 0.949, "along_x_y_and_z_at_300_k_w_per_m_k": [0.86, 0.982, 1.01], "by_temperature_w_per_m_k": {"100 K": 0.463, "150 K": 0.649, "200 K": 0.783, "250 K": 0.88, "300 K": 0.949, "400 K": 1.04, "500 K": 1.09, "600 K": 1.12}, "notes_on_the_results": {"cautions": ["In this cell, some interpolated modes away from Γ are imaginary, and are left out."]}}, "dielectric_response": {"method": "Perturbation theory in r²SCAN+rVV10 by our DFT code, on a shifted 2×2×2 mesh, with the ions' part from the harmonic modes at Γ. One soft mode can dominate that part in a cell.", "known_error": "These weren't themselves checked against measurements. In 356 oxide cells both constants were a median 2% above those of a method in VASP, whose static constant erred by about 25% against measured oxides. That one was 1.6 to 1.8 times too high for five of nine films with much La or Zr, and only 0.4 to 0.6 of the four highest measured constants, those of Nb₂O₅, SrTa₂O₆, LaLuO₃ and a bismuth borate.", "electronic_dielectric_constant": 4.87, "static_dielectric_constant": 28.6, "mean_born_charges_e": {"La": 4.51, "O": -2.55, "Ti": 4.88}}, "run_times": ["r²SCAN+rVV10 relaxation, perturbation theory with a field and Allen–Feldman sums in our DFT code (98 atoms): 613 s on 16 vCPUs (AMD EPYC)."]}